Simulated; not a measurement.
{"formula": "GeSb2Te4", "space_group": "R3m", "property": "one free layer's structure and bands, and the energy to peel it off the crystal", "method": {"name": "r²SCAN+rVV10", "program": "dft", "known_error": "In our tests its exfoliation energies lay within the wide scatter of measurements for three crystals and 35% under the one measurement for a fourth, the gaps of 11 monolayers were on average a fifth narrower than tunnelling spectra give on a substrate (which itself narrows them), and the ionisation energies of three dichalcogenides were within 0.15 eV of the usual values on a substrate, so that with the narrow gaps their affinities came out 0.4 to 0.6 eV too large, while wide-gap BN's ionisation energy was 1.5 eV too small."}, "notes": ["A layer's two faces differ, and the crystal's layers all point one way, so the free layer's energy includes that of the field across it, which the crystal lacks.", "The layer is polar, so its ionisation energies and affinities are for its lower face and then its upper one, by the heights in its structure.", "The layer's values leave out spin–orbit coupling, which can narrow a gap by several tenths of an eV, and move its edges, where they have Sb or Te states.", "The shortest contact between the crystal's layers is Te–Te.", "The layer was relaxed with about 14 Å of vacuum between its images, keeping its symmetry, and wasn't tested for distortions or unstable vibrations. Its cell is converged to about 0.3% by its stress, with any steps made between relaxations in fixed cells.", "The space group and the ground state are the bulk crystal's, as are the sizes of the errors in the later notes, though their warnings about the method hold for the layer too.", "The remaining notes are on the crystal's structure and ground state.", "Without spin–orbit coupling, a narrow gap in r²SCAN+rVV10 of a compound of Sb, Te, Hg or Tl can be too wide as well as too narrow.", "With spin–orbit coupling a gap in r²SCAN+rVV10 is usually too narrow, so it needn't be nearer the real one than the gap without."], "caution": "Some of these results are doubtful; see the notes after them.", "structure": {"free_layer": {"layer_group_in_its_standard_setting": "p3m1", "cell": {"a": 4.223, "b": 4.223, "gamma": 120.0}, "columns": ["element", "x", "y", "height_Å"], "atoms": [["Ge", 0.0, 0.0, 4.131], ["Sb", 0.6667, 0.3333, -3.808], ["Sb", 0.3333, 0.6667, 0.216], ["Te", 0.3333, 0.6667, -5.524], ["Te", 0.0, 0.0, -1.799], ["Te", 0.6667, 0.3333, 1.951], ["Te", 0.3333, 0.6667, 5.524]], "relaxed_in": "r²SCAN+rVV10"}, "bulk_crystal": {"cell": {"a": 4.223, "c": 42.779}, "sites": [["Ge", "3a", 0, 0, 0], ["Sb", "3a", 0, 0, 0.2422], ["Sb", "3a", 0, 0, 0.4816], ["Te", "3a", 0, 0, 0.1081], ["Te", "3a", 0, 0, 0.3663], ["Te", "3a", 0, 0, 0.6164], ["Te", "3a", 0, 0, 0.8624]], "relaxed_in": "r²SCAN+rVV10", "starting_structure": "a calculated one from the Materials Project"}}, "values": {"exfoliation_energy_meV_per_Å2": 19.6, "exfoliation_energy_meV_per_atom": 43, "exfoliation_energy_from_a_better_stacking_meV_per_Å2": 21.0, "layer_band_gap_eV": 0.5, "layer_gap_is_direct": false, "layer_least_direct_gap_eV": 0.62, "layer_valence_top_at": "a point 0.2 of the way from Γ to M", "layer_conduction_bottom_at": "a point 0.1 of the way from Γ to M", "layer_ionisation_energy_eV": [4.67, 5.22], "layer_electron_affinity_eV": [4.17, 4.72], "layer_step_in_vacuum_level_eV": 0.54, "layer_magnetic_order": "none", "layer_thickness_between_outermost_nuclei_Å": 11.05, "layer_strain_when_freed_percent": 0.0, "layer_spacing_in_the_crystal_Å": 14.26, "shortest_contact_between_layers_Å": 4.03}, "ground_state": {"method": "r²SCAN+rVV10", "program": "dft", "energy_above_hull_meV_per_atom": 17, "magnetic_order": "none"}, "notes_on_the_results": {"notes": ["By an estimate from runs of rigid layers, the crystal would gain 1.4 meV/Å² by sliding its layers to another stacking.", "Where the edges lie is less sure than the gap, since other valleys may come close.", "The layer's gap in HSE06 isn't given, since that is set up only for a layer with a gap of its own whose two faces' vacuum levels differ by under 0.5 eV.", "In the DFT code's r²SCAN+rVV10, with no dipole correction, the layer's gap is none, or under 0.05 eV, with spin–orbit coupling and 0.51 eV without. Without the dipole correction, the field of the layer's images can move both these results, so neither can be set against the 0.50 eV that it has with that correction. The coupling may close that gap. The coupling may have inverted the bands, which wasn't tested.", "The gap with spin–orbit coupling isn't given as a value, since its run lacks a dipole correction.", "The remaining notes are on the crystal's structure and ground state.", "The crystal's relaxation moved far from the starting structure.", "Another structure of this formula, one from Alexandria in space group R-3m, lies 9 meV per atom below the crystal."]}, "run_times": {"this_property": ["r²SCAN+rVV10 single point, 7 runs (7 atoms): from 11 s (36 k-points, cell with vacuum) to 27 s (192 k-points) on 4 vCPUs, summing to 2.1 min.", "r²SCAN+rVV10 single point (7 atoms, 192 k-points): 11 s on 16 vCPUs (AMD EPYC).", "r²SCAN+rVV10 relaxation in a fixed cell, 2 runs (7 atoms, 64 k-points, cell with vacuum): 18 s (5 steps) and 19 s (4 steps) on 4 vCPUs.", "r²SCAN+rVV10 single point with band energies, 2 runs (7 atoms, 64 k-points, bands at 72 k-points, cell with vacuum): 13 to 15 s each on 16 vCPUs (AMD EPYC).", "r²SCAN+rVV10 single point with band energies, 10 runs (7 atoms, 64 k-points, cell with vacuum): from 15 s (bands at 12 k-points) to 34 s (bands at 43 k-points) on 4 vCPUs, summing to 4.1 min.", "r²SCAN+rVV10+SOC single point with band energies (7 atoms, 36 k-points, bands at 12 k-points, cell with vacuum): 14 s on 16 vCPUs (AMD EPYC).", "Together these used 41 vCPU-minutes."]}}